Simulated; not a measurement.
{"formula": "Zr5O2N5", "space_group": "C2/m", "property": "optical response and colour of a metal", "method": {"name": "r²SCAN", "program": "dft", "known_error": "In our tests on 21 metals, its reflectance near 633 nm missed the measured one by 4 percentage points in the median, but by 19 to 28 in copper, TiN and AuAl₂, and in an earlier test by 38 in VN."}, "notes": ["The spectrum is that of independent particles, without local fields or spin–orbit coupling. The free electrons' damping isn't calculated, but taken as 0.1 eV. The transitions between bands are smeared by 0.1 eV, and their lifetimes, which would smooth peaks and dips, are left out.", "A reflectance is a flat surface's at normal incidence, and the colour is that of its mirror reflection in daylight. They and ε are means over polarisations. The film is free-standing and has that mean ε, and the sunlight is AM1.5G. The sphere is far smaller than the wavelength, and a value for a range is a mean over photon energy.", "The lowest plasmon is taken as the first energy at which ε₁ rises through zero with an ε₂ under 2, or under 5 if that zero is sharp. The strongest peak of energy loss can lie far higher."], "caution": "The crystal's structure or ground state is in some doubt; see the notes after the results.", "structure": {"cell": {"a": 10.513, "b": 3.095, "c": 9.174, "beta": 105.72}, "sites": [["Zr", "2a", 0, 0, 0], ["Zr", "4i", 0.1126, 0, 0.4232], ["Zr", "4i", 0.2979, 0, 0.1912], ["O", "4i", 0.0456, 0, 0.7878], ["N", "2d", 0, 0.5, 0.5], ["N", "4i", 0.2631, 0, 0.6466], ["N", "4i", 0.3434, 0, 0.9463]], "relaxed_in": "r²SCAN", "starting_structure": "a calculated one from the Materials Project"}, "values": {"unscreened_plasma_energy_of_free_electrons_eV": 2.83, "least_unscreened_plasma_energy_over_polarisations_eV": 1.34, "polarisation_of_plasmon_and_onset": "in the direction in which the crystal conducts best", "lowest_plasmon_eV": 1.37, "interband_onset_eV": 2.07, "width_of_clear_window_above_plasmon_eV": 0.7, "reflectance_percent": {"450 nm": 27, "550 nm": 23, "633 nm": 23, "650 nm": 23}, "permittivity_at_633_nm": {"ε1": 5.8, "ε2": 3.4}, "interband_ε2": {"0.5 eV": 1.0, "0.75 eV": 2.2, "1 eV": 2.5, "1.25 eV": 2.4, "1.5 eV": 3.4, "2 eV": 3.0, "3 eV": 4.0, "5 eV": 7.1}, "colour_CIELAB": {"L*": 55, "a*": 1, "b*": -5, "C*": 5}, "sunlight_absorbed_by_an_opaque_piece_percent": 70, "daylight_through_a_10_nm_film_percent": 71, "width_of_hyperbolic_range_eV": 0.84, "absorption_of_a_small_sphere_in_water_um2_per_um3": {"400 to 700 nm": 5.8, "700 to 1350 nm": 9.4}, "mean_interband_ε2_from_800_to_2500_nm": 2.3}, "ground_state": {"method": "r²SCAN", "program": "dft", "energy_above_hull_meV_per_atom": 58, "magnetic_order": "none"}, "notes_on_the_results": {"notes": ["The free electrons' plasma energy is 2.83 eV (4.2 along b, 2.0 at 12° from c and 1.3 at 28° from a). The plasmon is given for light polarised in the direction in which the crystal conducts best. With the transitions between bands, the lowest plasmon lies at 1.37 eV, where that polarisation's ε₁ rises through zero and ε₂, with the free electrons' part, is 1.4.", "Up to 8 eV, the mean ε₂ of the transitions between bands has local peaks of 3.9 at 1.7 eV and 9.8 at 6.9 eV. For light polarised in the direction in which the crystal conducts best, the ε₂ of the transitions between bands first reaches 1 at 2.07 eV. It stays under 1 from the plasmon up to 2.07 eV, which is a clear window of 0.70 eV.", "At 633 nm, by axis, ε is 4.1 + 6.1i at 34° from a, 5.5 + 1.1i along b and 7.8 + 3.0i at 18° from c. Depending on the polarisation, the reflectance runs from 17 to 33%, a contrast of 16 points.", "Between 0.5 and 5 eV, a small sphere of it in water absorbs with its most prominent peak at 1.18 eV, where its cross-section for each volume is 30 μm² per μm³ and ε is −3.5 + 1.6i for the polarisation that absorbs most. The sphere's plasmon needs ε₁ near −3.5 and a small ε₂.", "From 0.43 eV to 1.27 eV the crystal is hyperbolic: ε₁ is negative for one polarisation and positive for another, and in both larger in size than ε₂. The loss matters least at 0.87 eV, where ε is −14 + 3.1i along b and 11 + 2.4i perpendicular to the bc plane. Its lower end is set by the positive ε₁, and just beyond it ε is 3.0 + 3.2i nearly perpendicular to the bc plane. Its upper end is set by the negative ε₁, and just beyond it ε is −1.4 + 1.5i along b.", "The remaining notes are on the crystal's structure and ground state.", "The crystal's relaxation began in space group Cm with 12 atoms in the primitive cell, and ended within 0.03 Å of the higher symmetry of space group C2/m.", "Learned potentials relaxed some other structures of this formula and put them higher, and DFT didn't calculate them, so one may still be lower."]}, "run_times": {"this_property": ["r²SCAN single point with independent-particle optics (12 atoms, 480 k-points, 72 empty bands): 18 min on 16 vCPUs (AMD EPYC)."]}}